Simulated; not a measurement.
{"formula": "RbPrNb2O7", "space_group": "Imma", "property": "large polarons", "method": {"name": "r²SCAN, by Fröhlich's model and Feynman's solution of it, from the band masses, the Born charges and the vibrations at Γ", "program": "our DFT code", "known_error": "In our tests on six simple semiconductors and halides, the electrons' coupling lay within 20% of the value that follows from measurements in five (listed by Devreese, arXiv:cond-mat/0004497) and was half of it in CuCl (whose measured phonon we took from memory), and holes, edges of d or f bands and compounds of Pb, Bi or Po weren't tested; none of those tests used our PAW files with 4f in the core."}, "notes": ["With 4f held in the core, the band edges are those of the other electrons, and the real crystal may have a 4f level between them.", "Masses are in electron masses, at the polar phonons' energy from each band edge, and α is the Fröhlich coupling. The model leaves out short-range forces, which can trap a carrier whatever its α.", "Here k is in the reciprocal vectors of the cell that is given.", "The remaining notes are on the crystal's structure and ground state.", "Pr is calculated as trivalent, with its 4f electrons held in the core, so their moment and levels are left out. Its PAW file is pslibrary's, regenerated with an added f projector that was set by agreement with VASP.", "Pr's filled 4f level can really lie above the anions' bands, and narrow the gap greatly.", "The gap in r²SCAN is usually too narrow, unless a real 4f level lies inside it."], "caution": "Some of these results are doubtful; see the notes after them.", "values": {"electron_frohlich_coupling": null, "electron_polaron_binding_meV": null, "electron_polaron_mass_m_e": null, "hole_frohlich_coupling": null, "hole_polaron_binding_meV": null, "hole_polaron_mass_m_e": null, "mean_longitudinal_polar_phonon_meV": null}, "structure": {"cell": {"a": 5.463, "b": 22.111, "c": 5.523}, "sites": [["Rb", "4a", 0, 0, 0], ["Pr", "4e", 0, 0.25, 0.0108], ["Nb", "8h", 0, 0.1475, 0.5045], ["O", "4e", 0, 0.25, 0.4362], ["O", "8g", 0.25, 0.1556, 0.25], ["O", "8g", 0.25, 0.6766, 0.25], ["O", "8h", 0, 0.0685, 0.5545]], "relaxed_in": "r²SCAN", "starting_structure": "a calculated one from the Materials Project"}, "ground_state": {"method": "r²SCAN", "program": "our DFT code", "energy_above_hull_meV_per_atom": 25, "magnetic_order_without_4f_moments": "none"}, "notes_on_the_results": {"notes": ["A vibration at Γ is imaginary, at 103i cm⁻¹, so the crystal would distort. That vibration's kinetic energy is 100% O.", "ε∞ is 4.11. What follows is for the undistorted crystal, and leaves out any vibration that stays imaginary with the long wave's own field. By the others, 1/ε∞ − 1/ε₀, as a mean over directions, is 0.220. The longitudinal polar modes that screen most lie between 28 and 111 meV. One mean stands for them only roughly. Of all this, only ε∞ counts as a value.", "Electrons, at Γ: the conductivity mass is 0.66, and α uses ⟨√m⟩² = 0.88. Summed over the polar modes, α is 3.88, and with a mean phonon of 49 meV the length √(ħ/2mω) is 9.4 Å. The polaron is bound by 199 meV, and its mass is 3.6. With the band's anisotropy, the coupling is taken to add to the polaron's mass as α = 5.62 would in a round band. By direction and band, the masses run from about 0.37 to 15 or more, so one mass stands for them only roughly. The polaron's mass is unsure, since at so strong a coupling it rises steeply with any error in α, and the carrier may trap itself. None of these numbers for the electrons counts as a value, since the crystal would distort.", "Holes, at a point near k = (0.26, 0.5, 0.5): the conductivity mass is 5.7, and α uses ⟨√m⟩² = 7.7. Summed over the polar modes, α is 11.28, and with a mean phonon of 50 meV the length √(ħ/2mω) is 3.2 Å. The polaron is bound by 814 meV, and its mass is 3800. With the band's anisotropy, the coupling is taken to add to the polaron's mass as α = 14.43 would in a round band. By direction and band, the masses run from about 2.8 to 40 or more, so one mass stands for them only roughly. The polaron's binding and mass are unsure, since so strongly coupled a carrier may well trap itself and hop, which a large polaron's model doesn't describe. None of these numbers for the holes counts as a value, since the crystal would distort, and since in r²SCAN another valley at a point near k = (0, 0.98, 0), or a flat stretch of the band, lies within 0.05 eV of their edge, and the model leaves that out."]}, "run_times": {"this_property": ["Our DFT code, r²SCAN DFPT Γ-point phonons, permittivity and Born charges with their ground state (22 atoms, 48 k-points, 192-point k-mesh for the field's response in a reduced basis): 37 min on 16 vCPUs (AMD EPYC).", "Our DFT code, r²SCAN single point with band energies, 2 runs (22 atoms, 25 k-points): 10 s (bands at 56 k-points) and 18 s (bands at 196 k-points) on 16 vCPUs (AMD EPYC).", "Our DFT code, r²SCAN single point with band energies, 3 runs (22 atoms, 25 k-points): from 11 s (bands at 15 k-points) to 20 s (bands at 7 k-points) on 4 vCPUs (AMD EPYC), summing to 49 s.", "Together these used 9.9 vCPU-hours."]}}